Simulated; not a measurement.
{"formula": "TiB", "space_group": "Pnma", "property": "relaxed structure and ground state", "method": {"name": "optB86b-vdW", "program": "VASP 6.6.1", "in_general": "The crystal is relaxed with density functional theory in VASP, a plane-wave PAW code, using optB86b-vdW, a nonlocal van der Waals functional, with spin. DFT starts from a learned potential's guess (PET-MAD or PET-OMat) where that lies near the starting structure, and from the starting structure too where the guess goes far. A few collinear magnetic orders are tried wherever a moment survives, and the relaxation keeps the starting symmetry unless such an order lowers it. All this is at 0 K, for perfectly ordered crystals, without zero-point energy, spin–orbit coupling or a Hubbard U. VASP gives the energies, forces and stresses, and our own optimiser moves the atoms and the cell, with the stress corrected for the finite cutoff."}, "values": {"volume_Å3_per_atom": 10.54, "density_g_per_cm3": 4.62, "formation_energy_eV_per_atom": -0.865, "band_gap_eV": 0.0, "magnetic_order": "none"}, "structure": {"cell": {"a": 6.092, "b": 3.045, "c": 4.545}, "sites": [["Ti", "4c", 0.177, 0.25, 0.1215], ["B", "4c", 0.0304, 0.25, 0.6002]], "relaxed_in": "optB86b-vdW", "starting_structure": "a measured one from the Crystallography Open Database", "before_relaxation": {"space_group": "Pnma", "cell": {"a": 6.12, "b": 3.06, "c": 4.56}, "sites": [["Ti", "4c", 0.177, 0.25, 0.123], ["B", "4c", 0.029, 0.25, 0.603]]}}, "measured": ["Measured at an unlisted temperature: a = 6.120 Å, b = 3.060 Å and c = 4.560 Å (Wyckoff, Crystal Structures, volume 1, 1963; COD 9008946). The relaxed volume is 1.3% smaller. In the measured cell, the relaxed fractional coordinates put every atom within 0.02 Å of its measured place."], "notes_on_the_results": {"notes": ["Relaxed TiB: space group Pnma, 8 atoms in the primitive cell, 10.54 Å³ per atom, 4.62 g/cm³", "Neighbours: Ti has 7 B (5 at 2.35, 1 at 2.38 and 1 at 2.53 Å) and 10 Ti at 2.86 to 3.26 Å. B has 2 B at 1.81 Å (114° apart) and 7 Ti (5 at 2.35, 1 at 2.38 and 1 at 2.53 Å).", "Formation energy: −0.865 eV per atom, from ω-Ti (space group P6/mmm; optB86b-vdW puts this form 11 meV per atom lower than hcp Ti) and α-rhombohedral B (space group R-3m).", "Magnetism: no moments. No lower state came from starting with parallel spins.", "Band gap (optB86b-vdW): none, so it is a metal. The density of states at the Fermi level, averaged over about 0.1 eV, is 0.49 per eV per atom."]}, "run_times": {"this_calculation": ["VASP, optB86b-vdW single point, 4 runs (8 atoms): from 27 s (48 k-points, spin-polarised, light settings) to 56 s (280 k-points, spin-polarised, light settings) on 16 vCPUs (AMD EPYC), summing to 2.5 min.", "The learned potential PET-OMat, finite-difference Hessian to precondition DFT's relaxation (8 atoms): 9 s on 4 vCPUs (Intel Xeon).", "VASP, optB86b-vdW relaxation (8 atoms, 240 k-points, 3 steps): 1.9 min on 16 vCPUs (AMD EPYC).", "VASP, optB86b-vdW single point with band energies (8 atoms, 540 k-points, bands at 212 k-points): 90 s on 16 vCPUs (AMD EPYC).", "Together these used 94 vCPU-minutes."]}}